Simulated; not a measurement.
{"formula": "KCd2P3O10", "space_group": "P2_1/m", "property": "spin–orbit splittings at the band edges", "method": {"name": "r²SCAN with spin–orbit coupling", "program": "dft", "known_error": "In our tests on 11 semiconductors with no atom heavier than tellurium, r²SCAN's split-off energies were typically 5% under the measured ones (in Carrier and Wei, arXiv:cond-mat/0403409), while its gaps are usually too narrow, and its spin splittings have had only one test against measurement (Sakano et al., arXiv:1205.3005)."}, "notes": ["The bands, and so the gap, were made self-consistent with spin–orbit coupling, with no atom moved.", "The crystal has an inversion, which with time reversal keeps every level twofold, so no band's spins are split.", "The remaining notes are on the crystal's structure and ground state.", "The gap in r²SCAN is typically 20 to 30% too narrow, by our tests."], "structure": {"cell": {"a": 5.366, "b": 12.057, "c": 6.762, "beta": 106.84}, "sites": [["K", "2e", 0.2476, 0.25, 0.0184], ["Cd", "4f", 0.3461, 0.5967, 0.31], ["P", "2e", 0.0717, 0.25, 0.4949], ["P", "4f", 0.2065, 0.565, 0.7832], ["O", "2e", 0.3535, 0.25, 0.6209], ["O", "2e", 0.8718, 0.25, 0.6112], ["O", "4f", 0.0348, 0.1458, 0.3471], ["O", "4f", 0.0744, 0.0429, 0.7997], ["O", "4f", 0.3278, 0.6257, 0.9828], ["O", "4f", 0.3964, 0.5572, 0.6519]], "relaxed_in": "r²SCAN", "starting_structure": "a calculated one from the Open Quantum Materials Database"}, "values": {"r²SCAN_gap_without_the_coupling_eV": 4.27, "r²SCAN_gap_with_the_coupling_eV": 4.27, "valence_top_at": "Γ", "conduction_bottom_at": "Γ", "valence_spin_splitting_meV": 0, "valence_spin_splitting_coefficient_α_eV_Å": 0, "conduction_spin_splitting_meV": 0, "conduction_spin_splitting_coefficient_α_eV_Å": 0}, "ground_state": {"method": "r²SCAN", "program": "dft", "energy_above_hull_meV_per_atom": 0, "magnetic_order": "none"}, "notes_on_the_results": {"notes": ["Without the coupling, neither edge is a threefold level that lies clear of the other bands, so no split-off energy is given."]}, "run_times": {"this_property": ["r²SCAN+SOC single point with band energies (32 atoms, 24 k-points, with a search for the band edges over many further k-points): 53 s on 16 vCPUs (Intel Xeon)."]}}